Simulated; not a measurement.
{"formula": "Sr2CoReO6", "space_group": "R-3", "property": "plasma frequency and Fermi velocity", "method": {"name": "r²SCAN+U (U = 2.3 eV on Co)", "program": "The DFT code and BoltzTraP2 26.3.1", "known_error": "In our tests on 28 metals, its plasma frequencies missed the measured ones by 13% in the median and were mostly too high, most of all in the magnets Fe and FeSn, at 1.7 and 2.6 times the measured."}, "notes": ["BoltzTraP2 interpolated the bands from 2457 irreducible k-points. The sums over the Fermi surface are at 300 K, without spin–orbit coupling. The plasma frequency is Drude's, unscreened. All electrons are taken to have one mean free path λ, which isn't calculated. Correlations that make electrons heavier are left out.", "These figures depend on the U, and this method can leave a real Mott insulator metallic.", "These are the figures of the magnetic order that is given, and can change much with that order.", "The remaining notes are on the crystal's structure and ground state.", "The magnetic orders were compared without spin–orbit coupling, which is strong on Re, and can change which is lowest.", "r²SCAN+U can choose the wrong magnetic order, or give one to a crystal that really has none.", "With a U, an order of the d orbitals can distort a crystal far more than it really does."], "caution": "Some of these results are doubtful; see the notes after them.", "structure": {"cell": {"a": 5.625, "c": 13.525}, "sites": [["Sr", "6c", 0, 0, 0.2504], ["Co", "3a", 0, 0, 0], ["Re", "3b", 0, 0, 0.5], ["O", "18f", 0.0135, 0.4615, 0.2465]], "relaxed_in": "r²SCAN+U (U = 2.3 eV on Co)", "starting_structure": "a measured one from the Crystallography Open Database"}, "values": {"plasma_frequency_eV": 0.36, "rms_fermi_velocity_1e5_m_per_s": 0.99, "resistivity_times_mean_free_path_1e-16_ohm_m2": 403, "lowest_plasma_frequency_eV": 0.35, "highest_plasma_frequency_eV": 0.36, "resistivity_times_mean_free_path_along_best_axis_1e-16_ohm_m2": 390, "resistivity_times_mean_free_path_along_worst_axis_1e-16_ohm_m2": 433, "spin_polarisation_of_current_percent": -100}, "ground_state": {"method": "r²SCAN+U", "program": "dft", "energy_above_hull_meV_per_atom": 0, "magnetic_order": "ferrimagnetic"}, "notes_on_the_results": {"notes": ["The plasma frequency is 0.36 eV in the ab plane and 0.35 along c, with a root mean square of 0.36.", "The resistivity times λ is 390 × 10⁻¹⁶ Ω m² in the ab plane and 433 along c, with a harmonic mean of 403.", "The mean plasma frequency is 0.00 eV for the majority spin and 0.36 eV for the minority spin, which add in squares. In these sums the two spins have 0.00 and 0.06 states per eV and atom. With one relaxation time, the current's spin polarisation is 100%, in favour of the minority spin.", "In this method it has few carriers, whose number rests on a slight overlap of the bands, so these figures are only rough.", "The remaining notes are on the crystal's structure and ground state.", "The crystal's relaxation began in space group I4/m with 10 atoms in the primitive cell, and didn't keep that symmetry.", "The lowest calculated mixture of competing phases rests on the fitted energy of Co, with which that metal's compounds are usually off by 0.1 eV for each of its atoms, and seldom by over 0.3. Alloys and other metal-rich compounds of Co are left out in r²SCAN+U, and one of them might lower the mixture.", "The crystal comes out as a metal with its U, which suits insulators: a U favours moments, and an order of charges or orbitals that would open a gap can be missed.", "Spin–orbit coupling takes the ground state's density of states at the Fermi level from 0.11 to 0.15 per eV per atom."]}, "run_times": {"this_property": ["r²SCAN+U single point with band energies, 7 runs (10 atoms, 810 k-points, spin-polarised): from 39 s (bands at 365 k-points) to 1.9 min (bands at 819 k-points) on 16 vCPUs (AMD EPYC), summing to 6.7 min.", "BoltzTraP2, band interpolation and Boltzmann transport, 3 runs (10 atoms, 4 bands): from 3 s (365 irreducible k-points) to 27 s (2,457 irreducible k-points) on 4 vCPUs (AMD EPYC), summing to 35 s.", "Together these used 1.8 vCPU-hours."]}}